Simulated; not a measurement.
{"formula": "YRh2Zn3", "space_group": "Cmcm", "property": "electric field gradients and quadrupole couplings", "method": {"name": "r²SCAN", "program": "dft", "known_error": "In our tests on 74 crystals, 83 quadrupole couplings of various elements lay typically 10% from the measured ones, and within 25% four times in five, though small ones can be far off."}, "notes": ["The gradients are for atoms at rest. Vzz is the tensor's principal value of largest size. A coupling is the size of eQVzz/h, for the isotope's tabulated quadrupole moment Q (Stone, IAEA, INDC(NDS)-0833, 2021). A site's number counts its element's sites in the structure's order."], "caution": "Some of these results are doubtful; see the notes after them.", "structure": {"cell": {"a": 8.763, "b": 8.091, "c": 5.721}, "sites": [["Y", "4c", 0, 0.1408, 0.25], ["Rh", "8e", 0.2627, 0, 0], ["Zn", "4c", 0, 0.5135, 0.25], ["Zn", "8g", 0.1739, 0.7647, 0.25]], "relaxed_in": "r²SCAN", "starting_structure": "a calculated one from the Alexandria database"}, "values": {"sites": {"Y": {"Vzz_1e21_V_per_m2": -8.08, "asymmetry": 0.11}, "Rh": {"Vzz_1e21_V_per_m2": -12.4, "asymmetry": 0.29}, "Zn1": {"Vzz_1e21_V_per_m2": -8.44, "asymmetry": 0.71, "Vzz_axis": "along a", "isotope": "67Zn", "quadrupole_coupling_size_MHz": 24.9, "highest_NQR_line_MHz": 6.91}, "Zn2": {"Vzz_1e21_V_per_m2": 7.59, "asymmetry": 0.99, "isotope": "67Zn", "quadrupole_coupling_size_MHz": 22.4, "highest_NQR_line_MHz": 5.94}}}, "ground_state": {"method": "r²SCAN", "program": "dft", "energy_above_hull_meV_per_atom": 45, "magnetic_order": "none"}, "notes_on_the_results": {"notes": ["At Y and Rh, a coarser mesh of k-points may change the gradient by up to a quarter, or by 0.04 × 10²¹ V/m² where it is small.", "Where the asymmetry is near 1, Vzz's sign and axis say little.", "The remaining notes are on the crystal's structure and ground state.", "The crystal lies 45 meV per atom above another structure of this formula, one from OQMD in space group P6/mmm."]}, "run_times": {"this_property": ["r²SCAN single point with electric field gradients (12 atoms, 896 k-points): 19 s on 16 vCPUs (AMD EPYC).", "r²SCAN single point with electric field gradients (12 atoms, 432 k-points): 63 s on 4 vCPUs (Intel Xeon).", "Together these used 9.3 vCPU-minutes."]}}